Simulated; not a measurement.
{"formula": "LiScCoSb", "space_group": "F-43m", "property": "effective masses", "method": {"name": "r²SCAN without spin–orbit coupling or phonons, as the bare bands' conductivity masses, averaged over each edge's carriers at 300 K", "program": "The DFT code and BoltzTraP2 26.3.1", "known_error": "We have no test on the edges of a gap that may lie between d levels, whose masses depend strongly on the functional."}, "notes": ["The distance to the next band is the least at one k-point, among the states within 0.1 eV of the edge.", "Coordinates of k are in the reciprocal axes of the conventional cell.", "The remaining notes are on the crystal's structure and ground state.", "r²SCAN puts the magnetic metals Cr, Fe and Co too low in energy beside many of their compounds, so one that has been made can seem unstable, most of all where that element is among its competing phases."], "caution": "The crystal's structure or ground state is in some doubt; see the notes after the results.", "structure": {"cell": {"a": 6.214}, "sites": [["Li", "4a", 0, 0, 0], ["Sc", "4c", 0.25, 0.25, 0.25], ["Co", "4b", 0.5, 0.5, 0.5], ["Sb", "4d", 0.75, 0.75, 0.75]], "relaxed_in": "r²SCAN", "starting_structure": "a calculated one from the Open Quantum Materials Database"}, "values": {"electron_mass_mₑ": 0.95, "electron_density_of_states_mass_mₑ": 3.4, "effective_density_of_conduction_states_at_300_K_per_cm3": 1.6e+20, "conduction_bottom_at": "near k = (0.36, 0, 0)", "distance_to_the_next_conduction_band_eV": 1.05, "hole_mass_mₑ": 0.68, "hole_density_of_states_mass_mₑ": 4.1, "effective_density_of_valence_states_at_300_K_per_cm3": 2.1e+20, "valence_top_at": "near k = (0.26, 0.26, 0)", "distance_to_the_next_valence_band_eV": 0.24}, "ground_state": {"method": "r²SCAN", "program": "dft", "energy_above_hull_meV_per_atom": 145, "magnetic_order": "none"}, "notes_on_the_results": {"notes": ["The remaining notes are on the crystal's structure and ground state.", "Without spin–orbit coupling, a narrow gap in r²SCAN of a compound of Sb, Te, Hg or Tl can be too wide as well as too narrow."]}, "run_times": {"this_property": ["r²SCAN single point with band energies, 7 runs (4 atoms, 6×6×6 k-mesh): from 3 s (bands at 2 k-points) to 17 s (bands at 320 k-points) on 4 vCPUs, summing to 50 s.", "BoltzTraP2, band interpolation and Boltzmann transport (4 atoms, 4 bands, 718 irreducible k-points): 56 s on 4 vCPUs (AMD EPYC).", "Together these used 7.1 vCPU-minutes."]}}